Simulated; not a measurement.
{"formula": "HfWAl6", "space_group": "P4/mmm", "property": "optical response and colour of a metal", "method": {"name": "r²SCAN", "program": "dft", "known_error": "In our tests on 21 metals, its reflectance near 633 nm missed the measured one by 4 percentage points in the median, but by 19 to 28 in copper, TiN and AuAl₂, and in an earlier test by 38 in VN."}, "notes": ["The spectrum is that of independent particles, without local fields or spin–orbit coupling. The free electrons' damping isn't calculated, but taken as 0.1 eV. The transitions between bands are smeared by 0.1 eV, and their lifetimes, which would smooth peaks and dips, are left out.", "A reflectance is a flat surface's at normal incidence, and the colour is that of its mirror reflection in daylight. They and ε are means over polarisations. The film is free-standing and has that mean ε, and the sunlight is AM1.5G. The sphere is far smaller than the wavelength, and a value for a range is a mean over photon energy. The dip is the lowest clear local minimum from 390 to 750 nm, and its place is only rough.", "The lowest plasmon is taken as the first energy at which ε₁ rises through zero with an ε₂ under 2, or under 5 if that zero is sharp. The strongest peak of energy loss can lie far higher. Over 8 eV ε₁ often grazes zero, so the plasmon can be many eV wide, and another zero could have counted. Its energy hasn't been tested against measurement."], "values": {"unscreened_plasma_energy_of_free_electrons_eV": 2.94, "least_unscreened_plasma_energy_over_polarisations_eV": 2.54, "polarisation_of_plasmon_and_onset": "across c", "lowest_plasmon_eV": 17.75, "interband_onset_eV": null, "reflectance_percent": {"450 nm": 57, "550 nm": 50, "633 nm": 52, "650 nm": 53}, "permittivity_at_633_nm": {"ε1": 12, "ε2": 25}, "dip_in_reflectance": {"wavelength_nm": 550, "reflectance_percent": 50}, "interband_ε2": {"0.5 eV": 13, "0.75 eV": 23, "1 eV": 19, "1.25 eV": 19, "1.5 eV": 23, "2 eV": 24, "3 eV": 26, "5 eV": 13}, "colour_CIELAB": {"L*": 77, "a*": 3, "b*": -6, "C*": 6}, "sunlight_absorbed_by_an_opaque_piece_percent": 47, "daylight_through_a_10_nm_film_percent": 17, "width_of_hyperbolic_range_eV": 0.0, "absorption_of_a_small_sphere_in_water_um2_per_um3": {"400 to 700 nm": 7.4, "700 to 1350 nm": 2.8}, "mean_interband_ε2_from_800_to_2500_nm": 20}, "structure": {"cell": {"a": 3.85, "c": 8.523}, "sites": [["Hf", "1a", 0, 0, 0], ["W", "1d", 0.5, 0.5, 0.5], ["Al", "1b", 0, 0, 0.5], ["Al", "1c", 0.5, 0.5, 0], ["Al", "4i", 0, 0.5, 0.2556]], "relaxed_in": "r²SCAN", "starting_structure": "a guess, made by putting other elements into a structure that a learned potential had relaxed, and scaling its cell"}, "ground_state": {"method": "r²SCAN", "program": "dft", "energy_above_hull_meV_per_atom": 22, "magnetic_order": "none"}, "notes_on_the_results": {"notes": ["The free electrons' plasma energy is 2.94 eV (3.1 across c and 2.5 along c). The plasmon is given for light polarised across c, where the crystal conducts best. That polarisation's ε₁ first rises through zero at 0.48 eV, but with an ε₂ of 20 that is too damped to count as a plasmon. The lowest zero that is sharp, or has little loss, is the plasmon at 17.75 eV.", "Up to 8 eV, the mean ε₂ of the transitions between bands has local peaks of 24 at 0.7 eV, 31 at 1.7 eV and 29 at 2.6 eV. For light polarised across c, the ε₂ of the transitions between bands is already over 1 at 0.3 eV, the lowest energy that is looked at, so no onset is given. A clear window, in which it stays under 1 just above the plasmon, is looked for only where the plasmon lies under 5 eV.", "At 633 nm, depending on the polarisation, it reflects 50% across c and 56% along c, a contrast of 7 points by the unrounded values.", "The absorption of a small sphere of it in water has no strong, clear peak between 0.5 and 5 eV, but rises to 40 μm² per μm³ by 5 eV. The sphere's plasmon needs ε₁ near −3.5 and a small ε₂.", "From 2.56 eV to 3.45 eV, ε₁ is negative for one polarisation and positive for another, and that is the widest of several such stretches. But to count as hyperbolic it has to be larger in size than ε₂ in both, and no such range is 0.05 eV wide. Within that stretch it comes nearest at 2.80 eV, where ε is 15 + 26i across c and −9.9 + 27i along c."]}, "run_times": {"this_property": ["r²SCAN single point with independent-particle optics (8 atoms, 486 k-points, 79 bands, k·p interpolation between the k-points): 54 s on 4 vCPUs (AMD EPYC)."]}}